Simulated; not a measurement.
{"formula": "YScO3", "space_group": "P6_3cm", "property": "infrared spectrum", "method": {"name": "r²SCAN, from the harmonic vibrations at Γ and the Born charges", "program": "dft", "known_error": "In our tests of r²SCAN on 200 measured infrared and Raman lines of 41 crystals, half of the frequencies were within 1.6% and nine in ten within 7%, soft ones worst, but no intensity was compared with a measurement."}, "notes": ["By symmetry, the optical modes are 15E2, seen in Raman spectra alone; 9A1 + 14E1, seen in both Raman and infrared spectra; and 5A2 + 5B1 + 10B2, seen in neither.", "Only a few kinds of bond are examined in naming a mode's motion, so it may also stretch others.", "The lines are at their harmonic, transverse frequencies. Stability away from Γ wasn't calculated. Intensities are areas, averaged over directions and for a mole of the formula as it's written. A relative one has the largest as 100, and is null where symmetry forbids the line. Brackets give the direction of the field that is absorbed. Only the main shares of the kinetic energy are given.", "The remaining notes are on the crystal's structure and ground state.", "The gap in r²SCAN is typically 20 to 30% too narrow, by our tests."], "caution": "The crystal's structure or ground state is in some doubt; see the notes after the results.", "values": {"infrared_active_lines": 23, "strongest_line_cm-1": 306, "its_intensity_km_per_mol": 1239, "total_intensity_km_per_mol": 4813, "highest_polar_longitudinal_frequency_cm-1": 714, "lines": [{"frequency_cm-1": 91, "symmetry": "B1", "relative_intensity": null, "raman_active": false, "kinetic_energy": "Y 79%, O 21%"}, {"frequency_cm-1": 92, "symmetry": "E2", "relative_intensity": null, "raman_active": true, "kinetic_energy": "Y 80%, O 17%"}, {"frequency_cm-1": 118, "symmetry": "E2", "relative_intensity": null, "raman_active": true, "kinetic_energy": "Sc 76%, O 21%"}, {"frequency_cm-1": 124, "symmetry": "A2", "relative_intensity": null, "raman_active": false, "kinetic_energy": "Y 94%"}, {"frequency_cm-1": 137, "symmetry": "A1 (∥ c)", "relative_intensity": 4, "raman_active": true, "kinetic_energy": "Y 84%, O 16%"}, {"frequency_cm-1": 141, "symmetry": "E1 (⊥ c)", "relative_intensity": 0, "raman_active": true, "kinetic_energy": "Sc 54%, Y 33%"}, {"frequency_cm-1": 142, "symmetry": "B2", "relative_intensity": null, "raman_active": false, "kinetic_energy": "Y 93%"}, {"frequency_cm-1": 187, "symmetry": "B2", "relative_intensity": null, "raman_active": false, "kinetic_energy": "Y 44%, O 30%, Sc 26%"}, {"frequency_cm-1": 193, "symmetry": "E2", "relative_intensity": null, "raman_active": true, "kinetic_energy": "Y 71%, Sc 25%"}, {"frequency_cm-1": 198, "symmetry": "B2", "relative_intensity": null, "raman_active": false, "kinetic_energy": "Y 48%, O 27%, Sc 25%"}, {"frequency_cm-1": 199, "symmetry": "E1 (⊥ c)", "relative_intensity": 0, "raman_active": true, "kinetic_energy": "Y 71%, Sc 25%"}, {"frequency_cm-1": 214, "symmetry": "A1 (∥ c)", "relative_intensity": 24, "raman_active": true, "kinetic_energy": "O 52%, Y 44%"}, {"frequency_cm-1": 226, "symmetry": "E1 (⊥ c)", "relative_intensity": 0, "raman_active": true, "kinetic_energy": "Y 91%"}, {"frequency_cm-1": 227, "symmetry": "B1", "relative_intensity": null, "raman_active": false, "kinetic_energy": "O 78%, Y 20%"}, {"frequency_cm-1": 229, "symmetry": "E2", "relative_intensity": null, "raman_active": true, "kinetic_energy": "Y 88%"}, {"frequency_cm-1": 255, "symmetry": "A1 (∥ c)", "relative_intensity": 8, "raman_active": true, "kinetic_energy": "O 87%"}, {"frequency_cm-1": 265, "symmetry": "A2", "relative_intensity": null, "raman_active": false, "kinetic_energy": "O 97%"}, {"frequency_cm-1": 270, "symmetry": "E1 (⊥ c)", "relative_intensity": 0, "raman_active": true, "kinetic_energy": "Sc 55%, O 37%"}, {"frequency_cm-1": 270, "symmetry": "E2", "relative_intensity": null, "raman_active": true, "kinetic_energy": "Sc 51%, O 38%"}, {"frequency_cm-1": 287, "symmetry": "B2", "relative_intensity": null, "raman_active": false, "kinetic_energy": "O 91%"}, {"frequency_cm-1": 294, "symmetry": "E1 (⊥ c)", "relative_intensity": 46, "raman_active": true, "kinetic_energy": "O 48%, Sc 27%, Y 25%"}, {"frequency_cm-1": 296, "symmetry": "E2", "relative_intensity": null, "raman_active": true, "kinetic_energy": "Sc 42%, O 33%, Y 25%"}, {"frequency_cm-1": 300, "symmetry": "A2", "relative_intensity": null, "raman_active": false, "kinetic_energy": "O 71%, Sc 24%"}, {"frequency_cm-1": 306, "symmetry": "E1 (⊥ c)", "relative_intensity": 100, "raman_active": true, "kinetic_energy": "O 62%, Sc 21%, Y 17%"}, {"frequency_cm-1": 309, "symmetry": "E2", "relative_intensity": null, "raman_active": true, "kinetic_energy": "O 80%, Y 16%"}, {"frequency_cm-1": 310, "symmetry": "B2", "relative_intensity": null, "raman_active": false, "kinetic_energy": "O 73%, Sc 22%"}, {"frequency_cm-1": 338, "symmetry": "A1 (∥ c)", "relative_intensity": 8, "raman_active": true, "kinetic_energy": "Sc 89%"}, {"frequency_cm-1": 347, "symmetry": "E1 (⊥ c)", "relative_intensity": 1, "raman_active": true, "kinetic_energy": "O 60%, Sc 40%"}, {"frequency_cm-1": 350, "symmetry": "E2", "relative_intensity": null, "raman_active": true, "kinetic_energy": "O 61%, Sc 39%"}, {"frequency_cm-1": 350, "symmetry": "B1", "relative_intensity": null, "raman_active": false, "kinetic_energy": "Sc 91%"}, {"frequency_cm-1": 366, "symmetry": "E2", "relative_intensity": null, "raman_active": true, "kinetic_energy": "O 85%"}, {"frequency_cm-1": 377, "symmetry": "E1 (⊥ c)", "relative_intensity": 0, "raman_active": true, "kinetic_energy": "O 89%"}, {"frequency_cm-1": 379, "symmetry": "B2", "relative_intensity": null, "raman_active": false, "kinetic_energy": "Sc 58%, O 40%"}, {"frequency_cm-1": 390, "symmetry": "A2", "relative_intensity": null, "raman_active": false, "kinetic_energy": "Sc 69%, O 30%"}, {"frequency_cm-1": 393, "symmetry": "B1", "relative_intensity": null, "raman_active": false, "kinetic_energy": "O 100%"}, {"frequency_cm-1": 393, "symmetry": "E1 (⊥ c)", "relative_intensity": 7, "raman_active": true, "kinetic_energy": "O 96%"}, {"frequency_cm-1": 399, "symmetry": "E2", "relative_intensity": null, "raman_active": true, "kinetic_energy": "O 94%"}, {"frequency_cm-1": 405, "symmetry": "A1 (∥ c)", "relative_intensity": 68, "raman_active": true, "kinetic_energy": "O 59%, Sc 40%", "motion": "stretches Sc–O"}, {"frequency_cm-1": 409, "symmetry": "A1 (∥ c)", "relative_intensity": 31, "raman_active": true, "kinetic_energy": "O 88%"}, {"frequency_cm-1": 439, "symmetry": "E2", "relative_intensity": null, "raman_active": true, "kinetic_energy": "O 97%", "motion": "stretches Sc–O"}, {"frequency_cm-1": 442, "symmetry": "A1 (∥ c)", "relative_intensity": 0, "raman_active": true, "kinetic_energy": "O 69%, Sc 22%"}, {"frequency_cm-1": 443, "symmetry": "E1 (⊥ c)", "relative_intensity": 2, "raman_active": true, "kinetic_energy": "O 98%", "motion": "stretches Sc–O"}, {"frequency_cm-1": 451, "symmetry": "B2", "relative_intensity": null, "raman_active": false, "kinetic_energy": "O 74%, Sc 26%"}, {"frequency_cm-1": 467, "symmetry": "E2", "relative_intensity": null, "raman_active": true, "kinetic_energy": "O 91%", "motion": "stretches Sc–O"}, {"frequency_cm-1": 470, "symmetry": "E1 (⊥ c)", "relative_intensity": 21, "raman_active": true, "kinetic_energy": "O 90%", "motion": "stretches Sc–O"}, {"frequency_cm-1": 488, "symmetry": "E1 (⊥ c)", "relative_intensity": 37, "raman_active": true, "kinetic_energy": "O 88%", "motion": "stretches Sc–O"}, {"frequency_cm-1": 496, "symmetry": "E2", "relative_intensity": null, "raman_active": true, "kinetic_energy": "O 86%", "motion": "stretches Sc–O"}, {"frequency_cm-1": 503, "symmetry": "B1", "relative_intensity": null, "raman_active": false, "kinetic_energy": "O 93%"}, {"frequency_cm-1": 506, "symmetry": "B2", "relative_intensity": null, "raman_active": false, "kinetic_energy": "O 99%"}, {"frequency_cm-1": 506, "symmetry": "E2", "relative_intensity": null, "raman_active": true, "kinetic_energy": "O 87%", "motion": "stretches Sc–O"}, {"frequency_cm-1": 509, "symmetry": "E1 (⊥ c)", "relative_intensity": 17, "raman_active": true, "kinetic_energy": "O 85%", "motion": "stretches Sc–O"}, {"frequency_cm-1": 509, "symmetry": "A2", "relative_intensity": null, "raman_active": false, "kinetic_energy": "O 99%"}, {"frequency_cm-1": 526, "symmetry": "A1 (∥ c)", "relative_intensity": 12, "raman_active": true, "kinetic_energy": "O 92%"}, {"frequency_cm-1": 619, "symmetry": "E2", "relative_intensity": null, "raman_active": true, "kinetic_energy": "O 100%", "motion": "stretches Sc–O"}, {"frequency_cm-1": 620, "symmetry": "E1 (⊥ c)", "relative_intensity": 0, "raman_active": true, "kinetic_energy": "O 100%", "motion": "stretches Sc–O"}, {"frequency_cm-1": 637, "symmetry": "A1 (∥ c)", "relative_intensity": 0, "raman_active": true, "kinetic_energy": "O 100%", "motion": "stretches Sc–O"}, {"frequency_cm-1": 655, "symmetry": "B2", "relative_intensity": null, "raman_active": false, "kinetic_energy": "O 92%", "motion": "stretches Sc–O"}, {"frequency_cm-1": 706, "symmetry": "B2", "relative_intensity": null, "raman_active": false, "kinetic_energy": "O 71%, Sc 29%", "motion": "stretches Sc–O"}]}, "structure": {"cell": {"a": 6.168, "c": 12.178}, "sites": [["Y", "2a", 0, 0, 0], ["Y", "4b", "1/3", "2/3", 0.0382], ["Sc", "6c", 0.3337, 0, 0.2726], ["O", "2a", 0, 0, 0.2979], ["O", "4b", "1/3", "2/3", 0.2532], ["O", "6c", 0.3081, 0, 0.105], ["O", "6c", 0.3588, 0, 0.4392]], "relaxed_in": "r²SCAN", "starting_structure": "a calculated one from the Materials Project"}, "ground_state": {"method": "r²SCAN", "program": "dft", "energy_above_hull_meV_per_atom": 24, "magnetic_order": "none"}, "notes_on_the_results": {"notes": ["The Born charges, as means over directions and each element's atoms, are 3.78 for Y, 3.65 for Sc and −2.48 for O. A line's dipole needn't follow from the mean Born charges, since their principal values run from −3.16 to −1.77 for O.", "The remaining notes are on the crystal's structure and ground state.", "Another structure of this formula, one from the Materials Project in space group Pnma, lies 9 meV per atom below the crystal."]}, "run_times": {"this_property": ["r²SCAN DFPT Γ-point phonons, permittivity and Born charges with their ground state (30 atoms, 32 k-points, further k-points of its own for the field's response): 98 s on 16 vCPUs (AMD EPYC)."]}}